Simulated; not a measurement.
{"formula": "LaMg2", "space_group": "Fd-3m", "property": "surface energy and work function", "of": {"face": "(1 1 0)", "termination": "half a plane of Mg, with LaMg at 1.55 Å beneath it as cut"}, "method": {"name": "r²SCAN on a slab", "program": "dft", "known_error": "In our r²SCAN tests, work functions were 0.2 eV too low on average and up to 0.7 (37 faces of 16 crystals), and five elements' mean surface energies within 21% of measurement; compounds' are untested."}, "notes": ["The surface stress is rough: in our test on one face of a metal, it went from 0.8 to 1.9 N/m with the mesh and the thickness.", "The cut leaves half of one plane on each side, and a face that ends in a whole plane can have very different values.", "The cut breaks 25.6 La–Mg (3.65 Å), 11.0 Mg–Mg (3.11 Å) and 3.7 La–La (3.81 Å) bonds per nm², for the two new faces together.", "The slab is bare and stoichiometric. A learned potential (PET-OMat) chose its cut and starting positions, from which r²SCAN relaxed it. A reconstruction may have been missed, and no other thickness was tried."], "structure": {"origin_choice": 2, "cell": {"a": 8.793}, "sites": [["La", "8a", 0.125, 0.125, 0.125], ["Mg", "16d", 0.5, 0.5, 0.5]], "relaxed_in": "r²SCAN", "starting_structure": "a measured one from the Crystallography Open Database", "slab": {"atoms": 30, "thickness_A": 15.5, "surface_cell": {"a": 6.22, "b": 8.79, "gamma": 90.0}}}, "values": {"surface_energy_J_per_m2": 0.93, "work_function_eV": 3.47, "tensile_surface_stress_averaged_over_directions_N_per_m": 0.4, "outer_atoms_move_out_from_slab_middle_A": {"Mg": -0.17}}, "ground_state": {"method": "r²SCAN", "program": "dft", "energy_above_hull_meV_per_atom": 0, "magnetic_order": "none"}, "notes_on_the_results": {"notes": ["Another cut of this face gives 0.94 J/m², as the mean of its two sides."]}, "run_times": {"this_property": ["The learned potential PET-OMat, first guess at the structure, which DFT may not use (6 atoms): 8 s on 4 vCPUs (Intel Xeon).", "The learned potential PET-OMat, screening and relaxations of candidate slabs, 4 runs (at most 112 atoms): from 31 s (1 face) to 94 s (7 faces) on 16 vCPUs (AMD EPYC), summing to 3.6 min.", "r²SCAN relaxation in a fixed cell, 7 runs (cell with vacuum): from 21 s (18 atoms, 36 k-points, 4 steps) to 97 s (36 atoms, 24 k-points, 4 steps) on 16 vCPUs (AMD EPYC), summing to 7.2 min.", "r²SCAN single point, 9 runs: from 19 s (18 atoms, 81 k-points, cell with vacuum) to 1.9 min (36 atoms, 54 k-points, cell with vacuum) on 16 vCPUs (AMD EPYC), summing to 9.1 min.", "r²SCAN single point, 3 runs (6 atoms): from 36 s (1,053 k-points) to 48 s (1,323 k-points) on 4 vCPUs (AMD EPYC), summing to 2.0 min.", "Together these used 5.5 vCPU-hours.", "These runs were for 7 cuts of its faces together."]}}